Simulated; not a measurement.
{"formula": "BaCa2Ag2Sn2", "space_group": "R-3m", "property": "phonon-limited electrical resistivity", "method": {"name": "An attempt at harmonic phonons and their coupling to the electrons by linear response in r²SCAN, without spin–orbit coupling, and then at the Boltzmann equation, whose result our own script scales to the converged plasma energy", "program": "dft"}, "notes": ["The DFT code relaxed the crystal again in r²SCAN, where its volume is the same. Linear response gave its harmonic phonons and their coupling to the electrons, on a mesh that stands for a supercell 15 Å wide. The electrons' smearing of 0.4 eV, with which the phonons were calculated, can hide a weak charge-density wave. For the sums over the Fermi surface, the phonons and their coupling were interpolated onto a much denser mesh."], "caution": "Some of these results are doubtful; see the notes after them.", "structure": {"cell": {"a": 4.972, "c": 29.442}, "sites": [["Ba", "3a", 0, 0, 0], ["Ca", "6c", 0, 0, 0.1299], ["Ag", "6c", 0, 0, 0.4156], ["Sn", "6c", 0, 0, 0.2486]], "relaxed_in": "r²SCAN", "starting_structure": "a calculated one from the Alexandria database"}, "values": {"resistivity_300K_microohm_cm": null}, "ground_state": {"method": "r²SCAN", "program": "dft", "energy_above_hull_meV_per_atom": 8, "magnetic_order": "none"}, "notes_on_the_results": {"notes": ["No value is given. It is a semimetal or a poor metal, with a plasma energy of 0.9 eV in r²SCAN, whose few carriers depend too much on the functional and the mesh.", "The run's numbers follow all the same. They may be far off.", "By the Boltzmann equation, phonons give a perfect crystal 110 μΩ cm at 300 K, as the inverse of its mean conductivity. It is 105 in the plane of a and b, and 119 along c.", "Carriers, in r²SCAN: a plasma energy of 0.93 eV, 0.11 states per eV per atom at the Fermi level, and a root mean square speed of 0.30 × 10⁶ m/s. The plasma energy is a root mean square over directions. It is 0.957 in the plane of a and b, and 0.859 along c.", "Scattering: λ = 0.08, and λ_tr = 0.08 with each collision counted by how much it turns the current. Half of λ_tr comes from phonons under 9.6 meV. The lifetime, by Drude's formula, is 52.2 fs.", "In μΩ cm, the resistivity is 1207 λ_tr over the square of the plasma energy in eV, times 0.98 for how fully 300 K excites the phonons, and times 0.94 for the rest: the current favours the states that scatter least, and the bands change within kT of the Fermi level. With only the temperature and the phonons' excitation changed, as in Ziman's formula, it rises by 0.348% per K at 300 K, and falls to 21.8 μΩ cm at 77 K, where that formula errs high. Half of the resistivity at 77 K comes from phonons under 9.3 meV.", "The mean free path, weighted by the current, is 18.0 nm. A square wire 8 nm wide along the best of three directions at right angles would have 294 μΩ cm, if its walls scatter every electron diffusely. Wires in other directions may differ: in our two tests on cubic metals, they gave up to 7% more in NiAl, and about twice as much in ReO₃.", "By Drude's formula, the resistivity is scaled from the plasma energy on the Fermi surface's mesh to the converged one. The mean free path isn't scaled, and its change with the mesh isn't given. With an eighth of the points on the mesh for the Fermi surface, the resistivity comes out 2% higher, and changes by up to 4% along single directions, and the wire's differs by 1%. The full mesh's density of states is within 3% of the converged one. The phonons' own mesh wasn't refined. At q = (0, 0, 1.5) and q = (0.5, 0, 0.5) in the reciprocal axes of the cell that is given, where a distortion would double the primitive cell, the phonons are merely interpolated, so an instability there could be missed.", "The remaining notes are on the crystal's structure and ground state.", "The ground state's bands, in r²SCAN, touch or overlap only slightly, and that functional can close a real gap."], "on_the_method": {"known_error": "In our tests it gave 0.35 to 1.6 times the measured resistivities of 37 compounds, and typically 0.85 times. Those runs had passed the checks that this one failed."}}, "run_times": {"this_property": ["r²SCAN single point, 2 runs (7 atoms): 8 s (49 k-points) and 13 s (400 k-points) on 4 vCPUs (Intel Xeon).", "r²SCAN relaxation (7 atoms, 242 k-points, 2 steps): 8 s on 16 vCPUs (Intel Xeon).", "r²SCAN DFPT electron–phonon coupling with its ground state, Boltzmann resistivity and Eliashberg equations (7 atoms, 128 k-points, 16-point q-mesh, 3,456-point fine k- and q-mesh): 46 min on 60 vCPUs (Intel Xeon).", "Together these used 46 vCPU-hours."]}}